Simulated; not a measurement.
{"formula": "Au2Bi", "space_group": "Fd-3m", "property": "electric field gradients and quadrupole couplings", "method": {"name": "r²SCAN", "program": "dft", "known_error": "These runs use's own PAW data, which differ from the ground state's."}, "notes": ["The gradients are for atoms at rest. Vzz is the tensor's principal value of largest size. A coupling is the size of eQVzz/h, for the isotope's tabulated quadrupole moment Q (Stone, IAEA, INDC(NDS)-0833, 2021).", "Spin–orbit coupling is left out, which can move the gradients at and beside Au and Bi. In our tests it moved some heavy elements' by next to nothing, and Bi's in Bi₂Se₃ by over half."], "structure": {"origin_choice": 2, "cell": {"a": 8.026}, "sites": [["Au", "16c", 0, 0, 0], ["Bi", "8b", 0.375, 0.375, 0.375]], "relaxed_in": "r²SCAN", "starting_structure": "a measured one from the Crystallography Open Database"}, "values": {"sites": {"Au": {"Vzz_1e21_V_per_m2": -27.0, "asymmetry": 0.0, "Vzz_axis": "along ⟨111⟩", "isotope": "197Au", "quadrupole_coupling_size_MHz": 357, "highest_NQR_line_MHz": 178}, "Bi": {"Vzz_1e21_V_per_m2": 0.0}}}, "ground_state": {"method": "r²SCAN", "program": "dft", "energy_above_hull_meV_per_atom": 27, "magnetic_order": "none"}, "notes_on_the_results": {"notes": ["Among the atoms of Au, Vzz lies along 4 different directions.", "By Löwdin's projections in the DFT code, Au's d orbitals hold 9.74 electrons, and dxy + dx²−y² − (dxz + dyz)/2 − dz² is +0.02, with z along the axis of Vzz. These counts move charge from anions to cations, so they compare only between sites with like neighbours, and to about 0.03 electron. A positive imbalance makes Vzz more positive, but uneven p orbitals, which aren't counted, often outweigh it.", "The gradient at Au is less sure than the known error says. Those of linear gold(I) were 11 to 38% too small, and those of square-planar gold(III) up to 1.9 mm/s off, most of all where the measured one is near zero."]}, "run_times": {"this_property": ["r²SCAN single point with electric field gradients (6 atoms, 15×15×15 k-mesh): 29 s on 4 vCPUs (Intel Xeon).", "r²SCAN single point with electric field gradients on a coarser k-mesh as a check (6 atoms, 11×11×11 k-mesh): 31 s on 4 vCPUs (Intel Xeon).", "r²SCAN single point (6 atoms, 9×9×9 k-mesh): 7 s on 4 vCPUs (AMD EPYC).", "Together these used 4.5 vCPU-minutes."]}}